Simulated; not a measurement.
{"formula": "Sc2AsP", "space_group": "R-3m", "property": "relaxed structure and formation energy", "method": {"name": "r²SCAN", "program": "dft", "known_error": "On compounds other than oxides and halides in our tests, it missed measured formation enthalpies by 0.06 eV per atom and volumes by 1.6% on average. Its competing phases and elements may have used any of our builds. Put on one zero, their energies agreed within 0.13 meV per atom in nine of ten, but about one magnetic run in fifty ended in another state."}, "notes": ["A learned potential took the relaxation's first steps, and DFT finished it. No distortion of lower symmetry was looked for, except any that an order of spins or orbitals brings, so the crystal may be unstable against one.", "The hull is built from a list of measured and predicted phases of these elements, in the same method. Most of those were relaxed by a learned potential and then loosely by DFT, which in a few left the potential's cell as it was.", "In our tests the cohesive energies of 22 transition metals missed by 0.4 eV per atom on average, and a compound carries its elements' errors in proportion.", "The states at the Fermi level are averaged over about 0.1 eV.", "The formation energy is relative to hcp Sc (ferromagnetic in r²SCAN, unlike the real metal; the moments lower that metal by about 40 meV per Sc atom), black As (not its usual form) and black P (measured enthalpies usually start from red P or else from white P, which lies higher).", "Our list of phases has no other structure of this formula, so none was compared."], "structure": {"cell": {"a": 3.813, "c": 18.713}, "sites": [["Sc", "6c", 0, 0, 0.2475], ["As", "3a", 0, 0, 0], ["P", "3b", 0, 0, 0.5]], "relaxed_in": "r²SCAN", "before_relaxation": {"source": "a calculated one from the Alexandria database", "space_group": "R-3m", "cell": {"a": 3.813, "c": 18.737}, "sites": [["Sc", "6c", 0, 0, 0.2471], ["As", "3a", 0, 0, 0], ["P", "3b", 0, 0, 0.5]]}}, "values": {"formation_energy_eV_per_atom": -1.64, "energy_above_hull_meV_per_atom": 3, "cohesive_energy_eV_per_atom": 5.22, "band_gap_eV": 0.0, "states_at_fermi_level_per_eV_per_atom": 0.11, "unenhanced_sommerfeld_coefficient_mJ_per_K2_per_mol_of_atoms": 0.26, "density_g_per_cm3": 4.14, "volume_Å3_per_atom": 19.64, "magnetic_order": "none", "dimensions_of_bonding": 3, "is_polar": false, "nearest_neighbours_Å": {"Sc–P": 2.67, "Sc–As": 2.73}, "neighbours": {"Sc": "3 P at 2.67 Å and 3 As at 2.73 Å [ScP₃As₃ octahedron]", "As": "6 Sc at 2.73 Å", "P": "6 Sc at 2.67 Å"}, "shortest_distances_of_other_pairs_Å": {"Sc–Sc": 3.74}, "lowest_mixture_of_other_formulas": [{"formula": "ScAs", "space_group": "Fm-3m", "share_of_atoms": 0.5, "formation_energy_eV_per_atom": -1.593, "structure_is_from": "the Materials Project"}, {"formula": "ScP", "space_group": "Fm-3m", "share_of_atoms": 0.5, "formation_energy_eV_per_atom": -1.693, "structure_is_from": "the Materials Project"}], "energy_above_that_mixture_meV_per_atom": 3}, "notes_on_the_results": {"notes": ["Through its 3 As and 3 P, Sc shares edges with 12 Sc, and corners with 6 Sc (Sc–P/As–Sc 180°).", "The relaxed crystal is itself among the listed phases, one from Alexandria.", "No lower state came from starting with parallel spins.", "Its electrons could fill whole bands, but these overlap the next by at least 1.20 eV."]}, "run_times": {"relaxation_and_ground_state": ["The learned potential PET-MAD, first guess at the structure, which DFT may not use (4 atoms): 12 s on 4 vCPUs (AMD EPYC).", "r²SCAN single point, 4 runs (4 atoms): from 6 s (500 k-points, light settings) to 11 s (500 k-points, spin-polarised, light settings) on 4 vCPUs (Intel Xeon), summing to 35 s.", "r²SCAN relaxation (4 atoms, 500 k-points, 4 steps): 12 s on 4 vCPUs (Intel Xeon).", "r²SCAN relaxation (4 atoms, 2,916 k-points, 4 steps): 17 s on 16 vCPUs (Intel Xeon).", "r²SCAN single point with band energies (4 atoms, 500 k-points, bands at 300 k-points): 17 s on 4 vCPUs (Intel Xeon).", "Together these used 9.6 vCPU-minutes."]}}